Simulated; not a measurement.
{"material": "amorphous Ga₀.₉Y₀.₁O₀.₉₁N₀.₃₉ on monolayer WSe₂", "family": "amorphous insulators on monolayer channels", "design": {"channel": "WSe2", "host": "Ga", "guest": "Y", "share": 0.1, "nitrogen": 0.3}, "what": "one periodic stack of amorphous Ga₀.₉Y₀.₁O₀.₉₁N₀.₃₉ and monolayer WSe₂, with two interfaces", "formula": "Ga58W12Y6H8N26O61Se24", "method": "A stack is periodic, with one perfect trigonal prismatic sheet of 12 formula units between the two faces of a film of the insulator. The film was melted and quenched alone by the learned potential PET-MAD, with every mass set to 25 u, and four hydrogens on each face, which extra anions balance (two H₂O in an oxide). Restraints kept it within 21 Å, the anions apart, and each hydrogen on an anion near its face. That potential, with D3's dispersion, laid the sheet on the film and set the stack's height. Then r²SCAN+rVV10 relaxed its atoms for up to about eight steps at Γ, and r²SCAN at one other k-point lined up the sheet and the film's middle by the potentials at their atoms. The insulator's edges are medians over 6 cells of the glass alone, which PET-MAD quenched and r²SCAN relaxed. They are from PBE0 with 1/ε∞ of exact exchange, in one snapshot of PET-MAD's zero-point and 300 K vibrations. The sheet is cut from the 2H crystal, as r²SCAN+rVV10 relaxes that. Its edges are the free sheet's in HSE06, each moved as spin–orbit coupling moves r²SCAN's. The code is our DFT code, but for the crystal, the spin–orbit shifts and the glass's ε∞, which are VASP's.", "check_against_measurements": {"summary": "This method failed its check, against 20 barriers for holes by photoemission on MoS₂ and WS₂ of one or more layers. A change of insulator was 1.31 eV off (root mean square), where 0.5 was allowed and predicting no change gives 1.28. The values were 1.0 eV off, and the worst, one each of TiO₂ and ZnO, 2.5 eV. Three changes of channel on silica were 0.95 eV off, against 0.57. Six conduction edges by internal photoemission were from 0.4 eV too low to 1.4 eV too high. These figures are from before hydrogen was tethered to the anions in the melt. The channel's gap, which the barrier for electrons subtracts, is unchecked, as are the density, the permittivity and the bonds.", "properties": {}}, "caveats": ["The barriers rest on the dipoles of the film's faces, which the potential and the assumed amount of hydrogen set, and the standard errors leave that out. The potential feels no long-range field, and nothing keeps a film unpolarised. So a stack's barriers are for the film's middle, between faces whose own can differ by 2 eV. An insulator that is grown on a sheet may meet it quite differently, and its screening of the sheet's gap isn't included.", "A stack has a gap if r²SCAN gives it over 0.3 eV at its one k-point. The others are averaged in, and the mean is unsound if they are the majority.", "By our own rule, a cell is partly crystallised if its cations' strongest Bragg peak is over half a perfect crystal's. Glassy ones have 0.15 to 0.4 of it, and some lie between.", "The hybrid's gaps of these glasses can miss those of real films by about 2 eV either way. Silica's is 9.9 eV against a measured 8.9 (Afanas'ev and Stesmans, 2000).", "The quick quench leaves defects in some films, such as molecules of water, or silicon with under four anions."], "this_stack": {"electron_barrier_ev": -0.204, "hole_barrier_ev": 1.965, "r2scan_gap_at_one_k_point_ev": 0.226}, "mean_of_all_stacks": {"electron_barrier_ev": -0.266, "hole_barrier_ev": 2.03, "percent_with_a_gap": 93.75}, "partly_crystallised": false, "strongest_bragg_peak_of_the_cations": 0.167, "closest_pair_across_without_hydrogen": {"atoms": "Se–O", "angstrom": 2.8}, "hydrogens_on_no_anion": 0, "oxygens_with_two_or_more_hydrogens": 0, "quench_ps": 15.6, "structure_from_learned_potential": {"lattice_angstrom": [[11.424, 0.0, 0.0], [-5.712, 9.894, 0.0], [0.0, 0.0, 26.353]], "sites_fractional": [["W", 0.2028, 0.6624, 0.0703], ["Se", 0.8711, 0.3277, 0.0079], ["Se", 0.8703, 0.3297, 0.1339], ["W", 0.3681, 0.9945, 0.0714], ["Se", 0.0369, 0.6628, 0.0065], ["Se", 0.0363, 0.6627, 0.1333], ["W", 0.2019, 0.1614, 0.0707], ["Se", 0.869, 0.8292, 0.0068], ["Se", 0.8687, 0.8287, 0.133], ["W", 0.3695, 0.4968, 0.0704], ["Se", 0.0365, 0.1626, 0.0076], ["Se", 0.0349, 0.1614, 0.1335], ["W", 0.5358, 0.8289, 0.0705], ["Se", 0.2028, 0.4956, 0.0072], ["Se", 0.2035, 0.4967, 0.1338], ["W", 0.5358, 0.328, 0.0708], ["Se", 0.2032, 0.9958, 0.0075], ["Se", 0.2008, 0.9947, 0.1338], ["W", 0.7028, 0.6627, 0.0697], ["Se", 0.369, 0.3288, 0.0081], ["Se", 0.3687, 0.3293, 0.1331], ["W", 0.8686, 0.9956, 0.0703], ["Se", 0.5358, 0.6629, 0.007], ["Se", 0.537, 0.6624, 0.1333], ["W", 0.7034, 0.1621, 0.0711], ["Se", 0.3695, 0.8296, 0.0075], ["Se", 0.3692, 0.8279, 0.134], ["W", 0.8724, 0.496, 0.0698], ["Se", 0.5353, 0.1602, 0.0091], ["Se", 0.5362, 0.1625, 0.1343], ["W", 0.0358, 0.8287, 0.07], ["Se", 0.7033, 0.4938, 0.0078], ["Se", 0.7062, 0.4971, 0.1318], ["W", 0.0373, 0.3296, 0.0709], ["Se", 0.7024, 0.9963, 0.0073], ["Se", 0.7022, 0.9947, 0.1336], ["Ga", 0.7315, 0.0361, 0.4552], ["N", 0.9443, 0.205, 0.8794], ["N", 0.9189, 0.2137, 0.6025], ["Ga", 0.18, 0.5666, 0.4928], ["N", 0.608, 0.0683, 0.4245], ["O", 0.7931, 0.3304, 0.4789], ["Ga", 0.6482, 0.7398, 0.3894], ["O", 0.3465, 0.9169, 0.3662], ["O", 0.5558, 0.5921, 0.438], ["Y", 0.4366, 0.3787, 0.3997], ["Ga", 0.6951, 0.5684, 0.4786], ["N", 0.3568, 0.2819, 0.5614], ["O", 0.1544, 0.6742, 0.6509], ["Ga", 0.8988, 0.7536, 0.3104], ["Ga", 0.2683, 0.3241, 0.508], ["Ga", 0.6432, 0.824, 0.8126], ["O", 0.6486, 0.8426, 0.446], ["Ga", 0.8425, 0.3907, 0.5464], ["N", 0.4539, 0.7117, 0.6544], ["O", 0.6006, 0.3972, 0.741], ["Y", 0.2242, 0.0195, 0.554], ["O", 0.0109, 0.9919, 0.5631], ["Ga", 0.4103, 0.3516, 0.7412], ["O", 0.4049, 0.3245, 0.8139], ["O", 0.0638, 0.0554, 0.8183], ["N", 0.0443, 0.363, 0.303], ["Ga", 0.3353, 0.3752, 0.6162], ["N", 0.7012, 0.666, 0.7082], ["Ga", 0.4189, 0.9289, 0.7689], ["O", 0.5839, 0.1488, 0.3175], ["Ga", 0.5364, 0.3152, 0.5461], ["O", 0.3057, 0.5027, 0.4989], ["O", 0.4067, 0.5481, 0.2687], ["Ga", 0.9911, 0.1873, 0.2775], ["Y", 0.7006, 0.4954, 0.6515], ["O", 0.8364, 0.3867, 0.3659], ["O", 0.7553, 0.243, 0.8047], ["O", 0.7639, 0.8621, 0.8744], ["Ga", 0.6169, 0.2789, 0.7873], ["Ga", 0.8451, 0.1788, 0.7669], ["O", 0.4725, 0.8013, 0.793], ["N", 0.1835, 0.2343, 0.2665], ["O", 0.5958, 0.4651, 0.3352], ["O", 0.5364, 0.7286, 0.5377], ["O", 0.4771, 0.1057, 0.795], ["Ga", 0.5749, 0.549, 0.2771], ["N", 0.2406, 0.2522, 0.4444], ["N", 0.0355, 0.5012, 0.5488], ["O", 0.5547, 0.8544, 0.2525], ["O", 0.7805, 0.9978, 0.7931], ["Ga", 0.9088, 0.9801, 0.3854], ["N", 0.6127, 0.6409, 0.8185], ["O", 0.0621, 0.4624, 0.4369], ["Ga", 0.6696, 0.3465, 0.3344], ["Ga", 0.9448, 0.1076, 0.548], ["Y", 0.2781, 0.088, 0.814], ["N", 0.8074, 0.7447, 0.5032], ["Ga", 0.9497, 0.7698, 0.4268], ["Ga", 0.8783, 0.537, 0.8388], ["O", 0.8485, 0.5836, 0.4434], ["O", 0.8666, 0.0447, 0.2436], ["Ga", 0.7117, 0.8348, 0.5134], ["O", 0.7132, 0.4383, 0.5683], ["Ga", 0.583, 0.901, 0.6667], ["N", 0.7611, 0.0197, 0.5256], ["Ga", 0.1225, 0.6745, 0.5832], ["Ga", 0.8206, 0.2756, 0.874], ["O", 0.0294, 0.1147, 0.3423], ["N", 0.4005, 0.1827, 0.897], ["O", 0.0214, 0.8611, 0.6977], ["O", 0.7609, 0.9242, 0.6612], ["Ga", 0.3314, 0.6057, 0.7839], ["O", 0.5537, 0.1626, 0.5263], ["O", 0.8888, 0.6246, 0.7797], ["Ga", 0.2588, 0.5946, 0.6705], ["O", 0.0933, 0.2727, 0.5307], ["Ga", 0.6116, 0.2176, 0.4563], ["Ga", 0.919, 0.7948, 0.5606], ["Ga", 0.1632, 0.7754, 0.3335], ["O", 0.2866, 0.9956, 0.469], ["O", 0.0797, 0.7951, 0.555], ["Ga", 0.235, 0.4191, 0.2949], ["Ga", 0.6471, 0.0568, 0.3573], ["Ga", 0.1661, 0.0882, 0.3107], ["O", 0.4997, 0.7107, 0.3533], ["O", 0.865, 0.6551, 0.8885], ["O", 0.7895, 0.161, 0.7001], ["N", 0.8031, 0.2385, 0.5932], ["O", 0.6868, 0.4237, 0.8348], ["Ga", 0.9073, 0.0325, 0.8478], ["Ga", 0.7636, 0.2816, 0.6601], ["O", 0.9799, 0.6405, 0.311], ["O", 0.4782, 0.4392, 0.6595], ["N", 0.2791, 0.0223, 0.6336], ["Ga", 0.5814, 0.3424, 0.8954], ["Ga", 0.1718, 0.0375, 0.683], ["O", 0.8558, 0.4588, 0.6781], ["O", 0.0315, 0.0976, 0.6897], ["Ga", 0.1016, 0.1754, 0.7557], ["Y", 0.0776, 0.7094, 0.7261], ["N", 0.7446, 0.7319, 0.2695], ["Ga", 0.4392, 0.7711, 0.5845], ["Ga", 0.9535, 0.4629, 0.3066], ["O", 0.1049, 0.7589, 0.4052], ["O", 0.2204, 0.6211, 0.7379], ["Ga", 0.8459, 0.8152, 0.6767], ["Ga", 0.451, 0.0551, 0.6489], ["Ga", 0.4201, 0.7214, 0.2867], ["Ga", 0.8997, 0.4569, 0.4294], ["O", 0.0867, 0.8961, 0.3063], ["Ga", 0.8938, 0.1084, 0.6613], ["N", 0.2216, 0.4394, 0.6313], ["N", 0.2485, 0.6691, 0.3162], ["Ga", 0.4539, 0.6668, 0.474], ["N", 0.3191, 0.7046, 0.4443], ["O", 0.5649, 0.3887, 0.4803], ["Ga", 0.0935, 0.3723, 0.8374], ["Ga", 0.6519, 0.0843, 0.5615], ["O", 0.2825, 0.7163, 0.5492], ["O", 0.4978, 0.9745, 0.706], ["O", 0.0326, 0.9583, 0.4323], ["Ga", 0.5241, 0.6137, 0.6874], ["O", 0.5796, 0.4308, 0.2322], ["Ga", 0.7058, 0.6718, 0.8825], ["N", 0.2995, 0.1501, 0.3599], ["Ga", 0.3146, 0.6335, 0.3771], ["O", 0.6958, 0.2797, 0.9138], ["O", 0.7792, 0.3884, 0.274], ["Ga", 0.7239, 0.901, 0.2729], ["O", 0.737, 0.9677, 0.3416], ["O", 0.239, 0.8801, 0.7742], ["N", 0.2615, 0.1724, 0.7358], ["N", 0.5261, 0.9593, 0.6063], ["O", 0.5531, 0.2648, 0.3969], ["O", 0.2851, 0.4495, 0.3667], ["O", 0.8987, 0.108, 0.4265], ["O", 0.4032, 0.5176, 0.7408], ["O", 0.9712, 0.4531, 0.8576], ["Ga", 0.4283, 0.0997, 0.3562], ["O", 0.828, 0.7141, 0.6183], ["N", 0.8305, 0.7859, 0.3745], ["Y", 0.0853, 0.2951, 0.4032], ["N", 0.0309, 0.2828, 0.7744], ["O", 0.5854, 0.2378, 0.6512], ["N", 0.281, 0.5026, 0.8437], ["Ga", 0.2864, 0.8543, 0.433], ["O", 0.5553, 0.4962, 0.9044], ["Ga", 0.0829, 0.381, 0.5848], ["Ga", 0.7042, 0.585, 0.7697], ["Ga", 0.4358, 0.481, 0.8469], ["Ga", 0.2153, 0.0821, 0.4267], ["H", 0.7459, 0.417, 0.2455], ["H", 0.5085, 0.3981, 0.2071], ["H", 0.2198, 0.2419, 0.2306], ["H", 0.7656, 0.7312, 0.2317], ["H", 0.9659, 0.2045, 0.9172], ["H", 0.4114, 0.1175, 0.9204], ["H", 0.9019, 0.6584, 0.9221], ["H", 0.3433, 0.2107, 0.918]]}, "structure_after_r2scan": {"lattice_angstrom": [[11.424, 0.0, 0.0], [-5.712, 9.894, 0.0], [0.0, 0.0, 26.353]], "sites_fractional": [["W", 0.2165, 0.6327, 0.0737], ["Se", 0.8837, 0.2981, 0.0102], ["Se", 0.8836, 0.3, 0.1372], ["W", 0.3825, 0.9657, 0.0745], ["Se", 0.051, 0.6338, 0.0095], ["Se", 0.0494, 0.6322, 0.1369], ["W", 0.2148, 0.1309, 0.0739], ["Se", 0.8823, 0.7995, 0.0103], ["Se", 0.8826, 0.7995, 0.1368], ["W", 0.3832, 0.468, 0.0742], ["Se", 0.0494, 0.1323, 0.0103], ["Se", 0.0484, 0.1316, 0.1372], ["W", 0.5496, 0.8005, 0.0739], ["Se", 0.2167, 0.4662, 0.0103], ["Se", 0.2161, 0.4665, 0.1376], ["W", 0.5505, 0.299, 0.0738], ["Se", 0.2168, 0.9657, 0.0105], ["Se", 0.2151, 0.9651, 0.1377], ["W", 0.7155, 0.6323, 0.0736], ["Se", 0.3823, 0.3006, 0.0116], ["Se", 0.382, 0.2985, 0.1365], ["W", 0.8817, 0.9664, 0.0736], ["Se", 0.5493, 0.6343, 0.0105], ["Se", 0.5505, 0.6346, 0.1374], ["W", 0.7163, 0.1325, 0.074], ["Se", 0.3829, 0.8001, 0.0105], ["Se", 0.3824, 0.7986, 0.1378], ["W", 0.8849, 0.4662, 0.0726], ["Se", 0.5489, 0.131, 0.0111], ["Se", 0.5501, 0.1329, 0.1379], ["W", 0.0499, 0.7992, 0.0736], ["Se", 0.7165, 0.4663, 0.0103], ["Se", 0.7203, 0.4664, 0.1357], ["W", 0.0504, 0.2994, 0.0739], ["Se", 0.7156, 0.9666, 0.01], ["Se", 0.7157, 0.9659, 0.1374], ["Ga", 0.7224, 0.0419, 0.4547], ["N", 0.9438, 0.206, 0.8794], ["N", 0.9163, 0.2207, 0.601], ["Ga", 0.1757, 0.5766, 0.4923], ["N", 0.6025, 0.0784, 0.4231], ["O", 0.789, 0.3395, 0.4775], ["Ga", 0.6424, 0.7481, 0.3884], ["O", 0.3391, 0.9264, 0.3653], ["O", 0.5518, 0.5995, 0.4366], ["Y", 0.4311, 0.3872, 0.3988], ["Ga", 0.6901, 0.5744, 0.4774], ["N", 0.3513, 0.2876, 0.5614], ["O", 0.1523, 0.6816, 0.6506], ["Ga", 0.8942, 0.7664, 0.3095], ["Ga", 0.2663, 0.3328, 0.5082], ["Ga", 0.6427, 0.8256, 0.8118], ["O", 0.6418, 0.8492, 0.4455], ["Ga", 0.8386, 0.398, 0.5453], ["N", 0.4516, 0.7172, 0.6541], ["O", 0.5988, 0.4007, 0.7405], ["Y", 0.2226, 0.0281, 0.5531], ["O", 0.0089, 0.0012, 0.5615], ["Ga", 0.4092, 0.3549, 0.742], ["O", 0.4016, 0.3267, 0.8144], ["O", 0.0637, 0.0592, 0.8171], ["N", 0.0387, 0.3784, 0.2958], ["Ga", 0.3304, 0.3788, 0.617], ["N", 0.6993, 0.6724, 0.7078], ["Ga", 0.4184, 0.9326, 0.7687], ["O", 0.5785, 0.1588, 0.3161], ["Ga", 0.531, 0.3203, 0.5461], ["O", 0.2998, 0.5093, 0.4956], ["O", 0.4, 0.5601, 0.2684], ["Ga", 0.986, 0.1993, 0.2769], ["Y", 0.6988, 0.5027, 0.6498], ["O", 0.8327, 0.3978, 0.3635], ["O", 0.7527, 0.2409, 0.8049], ["O", 0.7631, 0.864, 0.8742], ["Ga", 0.6179, 0.2807, 0.7854], ["Ga", 0.8444, 0.1803, 0.7663], ["O", 0.4719, 0.8042, 0.7923], ["N", 0.179, 0.2456, 0.2664], ["O", 0.5817, 0.4663, 0.3315], ["O", 0.5319, 0.7336, 0.5368], ["O", 0.4762, 0.1094, 0.7943], ["Ga", 0.5685, 0.563, 0.2762], ["N", 0.2392, 0.2586, 0.4449], ["N", 0.0316, 0.5096, 0.5482], ["O", 0.5494, 0.866, 0.2523], ["O", 0.7817, 0.9992, 0.7916], ["Ga", 0.9036, 0.9907, 0.3842], ["N", 0.6126, 0.6421, 0.8183], ["O", 0.0579, 0.4729, 0.4359], ["Ga", 0.6644, 0.3555, 0.3331], ["Ga", 0.9403, 0.115, 0.5458], ["Y", 0.2772, 0.0903, 0.8139], ["N", 0.8053, 0.7527, 0.5011], ["Ga", 0.9413, 0.7785, 0.4265], ["Ga", 0.8784, 0.5383, 0.8372], ["O", 0.8392, 0.5896, 0.4399], ["O", 0.8643, 0.0536, 0.2431], ["Ga", 0.7076, 0.8412, 0.5129], ["O", 0.7092, 0.4449, 0.5673], ["Ga", 0.5817, 0.9064, 0.6666], ["N", 0.7556, 0.0258, 0.5245], ["Ga", 0.1189, 0.6826, 0.583], ["Ga", 0.8212, 0.2778, 0.8737], ["O", 0.0253, 0.13, 0.3428], ["N", 0.4081, 0.1811, 0.8964], ["O", 0.0192, 0.8666, 0.6969], ["O", 0.7609, 0.9313, 0.6603], ["Ga", 0.3297, 0.609, 0.7837], ["O", 0.5495, 0.1687, 0.5256], ["O", 0.8874, 0.6272, 0.7785], ["Ga", 0.2561, 0.601, 0.6701], ["O", 0.0868, 0.2813, 0.5267], ["Ga", 0.6063, 0.2273, 0.4558], ["Ga", 0.9168, 0.8037, 0.559], ["Ga", 0.1563, 0.7856, 0.3331], ["O", 0.2817, 0.0034, 0.4686], ["O", 0.0774, 0.8032, 0.5538], ["Ga", 0.2274, 0.4307, 0.2942], ["Ga", 0.6429, 0.0678, 0.3559], ["Ga", 0.1605, 0.1008, 0.3109], ["O", 0.4922, 0.7192, 0.3534], ["O", 0.8658, 0.6567, 0.8869], ["O", 0.7911, 0.1693, 0.6993], ["N", 0.8009, 0.246, 0.5924], ["O", 0.6874, 0.422, 0.8342], ["Ga", 0.9061, 0.0336, 0.847], ["Ga", 0.7624, 0.289, 0.6598], ["O", 0.9741, 0.6527, 0.3087], ["O", 0.4777, 0.447, 0.658], ["N", 0.2778, 0.0275, 0.6323], ["Ga", 0.5852, 0.3448, 0.8949], ["Ga", 0.1705, 0.0431, 0.6819], ["O", 0.8537, 0.4671, 0.6768], ["O", 0.0342, 0.108, 0.6876], ["Ga", 0.1016, 0.1793, 0.755], ["Y", 0.0766, 0.7158, 0.726], ["N", 0.7381, 0.7432, 0.2687], ["Ga", 0.4364, 0.7769, 0.5843], ["Ga", 0.9474, 0.4752, 0.3038], ["O", 0.0973, 0.7676, 0.4044], ["O", 0.2182, 0.625, 0.7377], ["Ga", 0.8436, 0.8208, 0.6758], ["Ga", 0.4495, 0.0601, 0.6483], ["Ga", 0.4156, 0.7332, 0.2874], ["Ga", 0.895, 0.4657, 0.4275], ["O", 0.0807, 0.9091, 0.3055], ["Ga", 0.8936, 0.1154, 0.66], ["N", 0.2182, 0.4469, 0.6294], ["N", 0.2429, 0.68, 0.3161], ["Ga", 0.4495, 0.6757, 0.4728], ["N", 0.3136, 0.7133, 0.4439], ["O", 0.5584, 0.3942, 0.4801], ["Ga", 0.0933, 0.3761, 0.837], ["Ga", 0.6482, 0.0911, 0.561], ["O", 0.2794, 0.7234, 0.5494], ["O", 0.4962, 0.98, 0.7056], ["O", 0.027, 0.9681, 0.4306], ["Ga", 0.5214, 0.6187, 0.6873], ["O", 0.5844, 0.4656, 0.2244], ["Ga", 0.7067, 0.6744, 0.8816], ["N", 0.2944, 0.1593, 0.3596], ["Ga", 0.3045, 0.6388, 0.3771], ["O", 0.7052, 0.2907, 0.9164], ["O", 0.7716, 0.4006, 0.2718], ["Ga", 0.719, 0.9119, 0.2721], ["O", 0.7323, 0.9777, 0.3405], ["O", 0.2381, 0.8848, 0.7738], ["N", 0.2612, 0.1764, 0.7352], ["N", 0.5247, 0.965, 0.6062], ["O", 0.5498, 0.2757, 0.3958], ["O", 0.2735, 0.4551, 0.3664], ["O", 0.8908, 0.1157, 0.4263], ["O", 0.4011, 0.5206, 0.7404], ["O", 0.9711, 0.4541, 0.8561], ["Ga", 0.4239, 0.1098, 0.356], ["O", 0.8252, 0.7212, 0.6166], ["N", 0.825, 0.7967, 0.3735], ["Y", 0.083, 0.3017, 0.4088], ["N", 0.0306, 0.2862, 0.7741], ["O", 0.584, 0.2431, 0.65], ["N", 0.2812, 0.5055, 0.8437], ["Ga", 0.2797, 0.8615, 0.4322], ["O", 0.559, 0.4973, 0.9047], ["Ga", 0.079, 0.3886, 0.583], ["Ga", 0.7034, 0.5882, 0.7684], ["Ga", 0.4372, 0.4847, 0.8472], ["Ga", 0.2104, 0.0886, 0.4259], ["H", 0.7419, 0.4389, 0.2452], ["H", 0.5027, 0.3795, 0.2206], ["H", 0.213, 0.2518, 0.2302], ["H", 0.7586, 0.7416, 0.2309], ["H", 0.9642, 0.204, 0.9171], ["H", 0.4227, 0.1132, 0.9166], ["H", 0.896, 0.6545, 0.9211], ["H", 0.3493, 0.2022, 0.9195]]}, "definitions": "The barrier for holes is the channel's valence edge less the insulator's, and that for electrons is the insulator's conduction edge less the channel's. By our own rule, the glass's valence edge passes over one filled level for every 20 anions, which in oxides usually puts it 0.2 to 0.7 eV under the highest, and with nitrogen can put it further. Its conduction edge passes over up to as many empty levels that are spread over fewer than ten atoms.", "run_times": ["r²SCAN and HSE06 on the channel in our DFT code, 2 runs (3 to 12 atoms): 24 to 45 s each on 16 vCPUs (AMD EPYC, Intel Xeon).", "melt, quench and vibrations of the glass with PET-MAD, 6 runs (122 atoms): 3,070 to 3,179 s each on 4 vCPUs (AMD EPYC).", "r²SCAN relaxation of the glass in our DFT code, 6 runs (122 atoms): 393 to 597 s each on 16 vCPUs (AMD EPYC).", "levels of the glass in our DFT code, once with HSE06 and twice with dielectric-dependent PBE0, 6 runs (122 atoms): 424 to 635 s each on 16 vCPUs (AMD EPYC).", "melt and quench of the film with PET-MAD, 16 runs (159 atoms): 1,515 to 3,329 s each on 4 vCPUs (AMD EPYC, Intel Xeon).", "relaxation of the sheet on the film with PET-MAD and D3, 16 runs (195 atoms): 482 to 819 s each on 4 vCPUs (AMD EPYC, Intel Xeon).", "r²SCAN+rVV10 relaxation of the stack in our DFT code, 16 runs (195 atoms): 88 to 171 s each on 16 vCPUs (AMD EPYC, Intel Xeon)."]}